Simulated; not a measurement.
{"formula": "ThIn", "space_group": "Pbcm", "property": "orbital make-up of the electronic states", "method": {"name": "r²SCAN, with Löwdin's projections of the states", "program": "our DFT code", "known_error": "In our tests on 61 crystals, our DFT code and VASP agreed within 0.05 eV on a centre and 1 point on a share nine times in ten, but another choice of orbitals often changes a share by 10 to 60% of itself, and typically moves a centre by 0.1 eV, or by 0.3 for an early metal's d and 0.7 for a metal's p."}, "notes": ["Our DFT code projects the states on free atoms' orbitals, made orthogonal by Löwdin's method, and our own script averages over energy, so counts and shares are approximate.", "A shell's centre is the mean energy of the middle 80% of its filled states, over all its element's atoms, and its marks are the means around their 10% and 90% points. Its count includes its share of the bonds, so a formally empty shell has one too.", "Energies are from the Fermi level, and states are counted down to −12 eV, or −17 for Th 6d, In 5s and In 5p. A shell may have gaps between its marks, so its centre is a mean and needn't be a level. Weight in a distant band can pull a mark far out, and the centre too.", "Densities of states are of both spins, and are converged to about 5%, except beside narrow peaks and in dips. Those at the Fermi level are averaged over about 0.1 eV, so beside a steep edge they take in its tail.", "The rest of the states lies in shells that aren't named, such as most elements' outer s, or in no orbital, as between the atoms. Most metals' empty p shells aren't projected on, so their neighbours' counts and shares take in part of that weight.", "The d shell of Th is wide enough to take in part of the neighbours' states, so its weight in the filled states and at the Fermi level can be too high.", "The f shell of Th is empty in the free atom, so its count is mixed in from other states, and its weight in the filled states and at the Fermi level depends much on the projection.", "These states are calculated without spin–orbit coupling, which would split In 5p, Th 5f and Th 6d."], "structure": {"cell": {"a": 10.882, "b": 9.996, "c": 6.51}, "sites": [["Th", "4c", 0.1121, 0.25, 0], ["Th", "4d", 0.1913, 0.6303, 0.25], ["Th", "4d", 0.3826, 0.032, 0.25], ["In", "4c", 0.5685, 0.25, 0], ["In", "4d", 0.0907, 0.9476, 0.25], ["In", "4d", 0.3567, 0.3692, 0.25]], "relaxed_in": "r²SCAN", "starting_structure": "a measured one from the Crystallography Open Database"}, "values": {"filled_shells": {"Th 6d": {"electrons_per_atom": 2.9, "centre_eV": -1.57, "lower_mark_eV": -5.0, "upper_mark_eV": -0.3}, "Th 5f": {"electrons_per_atom": 0.3, "centre_eV": -0.98, "lower_mark_eV": -3.3, "upper_mark_eV": -0.1}, "In 5s": {"electrons_per_atom": 1.1, "centre_eV": -5.38, "lower_mark_eV": -7.3, "upper_mark_eV": -2.9}, "In 5p": {"electrons_per_atom": 2.0, "centre_eV": -1.77, "lower_mark_eV": -4.9, "upper_mark_eV": -0.4}}, "states_at_the_fermi_level_per_eV_per_atom": 0.82, "mean_states_per_eV_per_atom_in_ranges_from_the_fermi_level": {"−1.5 to 0 eV": 1.05, "−0.3 to 0 eV": 0.91, "0 to 0.3 eV": 0.79, "0 to 1.5 eV": 1.02}, "shares_at_the_fermi_level_percent": {"Th 6d": 55, "In 5p": 23, "Th 5f": 15, "In 5s": 1, "the rest": 5}, "states_at_the_fermi_level_per_eV_per_atom_of_its_element": {"Th 6d": 0.9, "Th 5f": 0.25, "In 5s": 0.019, "In 5p": 0.38}}, "ground_state": {"method": "r²SCAN", "program": "our DFT code", "energy_above_hull_meV_per_atom": 0, "magnetic_order": "none"}, "notes_on_the_results": {"notes": ["Within 1.5 eV of the Fermi level the density of states, per eV and atom and averaged over about 0.1 eV, is highest (1.99) at the upper end of that range. Within 1.5 eV of the Fermi level it is lowest (0.62) at +0.35 eV."]}, "run_times": {"this_property": ["Our DFT code, r²SCAN single point with density of states (24 atoms, 96 k-points, 420-point k-mesh for the density of states): 2.4 min on 16 vCPUs (AMD EPYC)."]}}